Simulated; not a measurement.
{"formula": "In2SnO5", "space_group": "Cmcm", "property": "electronic permittivity and Born charges", "method": {"name": "HSE06 perturbation theory, with the ions held, on the structure from r²SCAN", "program": "dft", "known_error": "In our tests of HSE06 on 19 crystals without moments, the electronic permittivity was typically 2% from the measured one, and at worst 35% too low."}, "notes": ["Those differ slightly, which adds to the error of any difference between the runs, and can by itself fail a check.", "The indices and the reflectance, at normal incidence, hold well below the gap and above the vibrations, and the polarisability is by Clausius and Mossotti's relation. A single permittivity is a mean over directions, and the single index and the reflectance follow from the mean electronic permittivity. The principal indices are listed lowest first, and the birefringence is their spread.", "Tensors have x along a and y in the plane of a and b, and a Born tensor is that of the atom at its site's listed position, with a row for each direction of the field. An element's sites are numbered in the structure's order.", "The structure's stability wasn't tested in HSE06.", "The values leave out spin–orbit coupling.", "The remaining notes are on the crystal's structure and ground state.", "The gap of an oxide of Zn, Cd, In or tetravalent Sn in r²SCAN is often half the real one."], "caution": "Some of these results are doubtful; see the notes after them.", "structure": {"cell": {"a": 4.019, "b": 10.726, "c": 10.5}, "sites": [["Sn", "4c", 0, 0.182, 0.25], ["In", "8f", 0, 0.1379, 0.5668], ["O", "4c", 0, 0.7451, 0.25], ["O", "8f", 0, 0.0503, 0.1158], ["O", "8f", 0, 0.2995, 0.0866]], "relaxed_in": "r²SCAN", "starting_structure": "a guess, made by putting other elements into a known structure and scaling its cell"}, "values": {"electronic_permittivity": 3.67, "refractive_index": 1.91, "principal_refractive_indices": [1.888, 1.917, 1.939], "birefringence": 0.051, "reflectance_below_the_gap": 0.098, "electronic_polarisability_Å3_per_formula_unit": 12.7, "electronic_permittivity_tensor": [[3.57, 0, 0], [0, 3.67, 0], [0, 0, 3.76]], "born_charges_e": [{"site": "Sn", "mean": 4.1, "tensor": [[4.04, 0, 0], [0, 3.73, 0], [0, 0, 4.52]]}, {"site": "In", "mean": 3.3, "tensor": [[3.18, 0, 0], [0, 3.44, 0.09], [0, 0.13, 3.28]]}, {"site": "O1", "mean": -2.25, "tensor": [[-2.95, 0, 0], [0, -1.59, 0], [0, 0, -2.2]]}, {"site": "O2", "mean": -2.05, "tensor": [[-1.16, 0, 0], [0, -2.63, -0.37], [0, -0.43, -2.37]]}, {"site": "O3", "mean": -2.18, "tensor": [[-2.57, 0, 0], [0, -1.88, 0.18], [0, 0.13, -2.07]]}]}, "ground_state": {"method": "r²SCAN", "program": "dft", "energy_above_hull_meV_per_atom": 58, "magnetic_order": "none"}, "notes_on_the_results": {"notes": ["The field's k-mesh was a little too coarse. So HSE06's response is corrected by two thirds of the change that r²SCAN shows from that mesh to a converged one, since HSE06's electronic permittivity changed by about that share in our tests. Uncorrected, the mean electronic permittivity is 3.63."]}, "run_times": {"this_property": ["HSE06 single point (16 atoms, 24 k-points): 14 s on 16 vCPUs (AMD EPYC).", "HSE06 DFPT permittivity and Born charges with their ground state (16 atoms, 24 k-points): 10 min on 16 vCPUs (AMD EPYC).", "r²SCAN DFPT permittivity and Born charges with their ground state (16 atoms, 24 k-points): 49 s on 16 vCPUs (AMD EPYC).", "r²SCAN DFPT permittivity and Born charges with their ground state (16 atoms, 80 k-points, further k-points of its own for the field's response): 47 s on 16 vCPUs (AMD EPYC).", "Together these used 3.2 vCPU-hours."]}}